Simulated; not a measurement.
{"material": "amorphous SiO₂/largely crystalline HfO₂ with an oxide layer of 75% Pm and 25% Pb", "family": "dipole layers between amorphous silica and largely crystalline hafnia", "design": {"dopant": "Pm", "codopant": "Pb", "share": 25}, "added_cations_1e14_per_cm2": {"Pb": 1.81, "Pm": 5.44}, "method": "Learned potentials made this structure. NEP89 quenched the two films, and PET-MAD relaxed them, and then, with every mass set to 25 u, melted the middle of the stack at 5000 K, held it at 3200 K for 4.5 ps, cooled it to 1400 K in 9 ps and then to 100 K, and relaxed it. r²SCAN in our DFT code at 500 eV (PAW, Γ point, dipole correction) then relaxed it for up to 12 steps, towards 0.12 eV/Å. Atoms tagged 0 stayed where the potentials put them, and those tagged 2 moved as one body. The undoped stacks' and crystalline oxides' values were calculated beforehand in our DFT code, with the same PAW files. A threshold shift is the vacuum step of a blank, which is the same stack with a layer of HfO₂, less this stack's. The learned potential is poor for open 4f shells, so it melted La in place of Pm, and only the DFT relaxation tells the two apart. There Pm is trivalent, with its 4f electrons held in the core, so their levels are left out of the gap.", "check_against_measurements": "This method missed its check: for six elements, differences between mean shifts were 0.32 V off, where 0.25 was allowed and predicting no change gives 0.44. That supports a large change's direction, and not its size. The other quantities are unchecked. No measured shift was compared for Pb. No measured shift was compared for Pm.", "limits": "There is no silicon channel, gate metal or fixed charge, and the layer was put at the interface by hand. The potentials have no explicit long-range electrostatics. PET-MAD's energies favour large dipoles more than r²SCAN's do, so it probably exaggerates differences between layers. The slab's free faces can set its gap. The melt's height is fixed by an assumed volume for each oxide, which the added thickness mostly repeats.", "note": "This is one small glass. Its step scatters from glass to glass by 0.6 to 1.2 V, depending on the layer, so only the mean of many is a prediction. A state's shares are as our DFT code divides it among the atoms, and another division would give other shares.", "caution": "Some of these results are doubtful; see the notes after them.", "zero_of_the_shifts": "The blank only adds HfO₂ to HfO₂, which should shift nothing, yet its vacuum step lies 0.26 ± 0.05 V from that of the stack with no layer, for an unknown cause. So the zero of these shifts is unsure by about that much, and those from the blank were mostly more negative than the measured ones.", "threshold_shift_of_all_cells_V": {"mean": -0.621, "standard_error": 0.069, "cells": 128, "mean_from_the_stack_with_no_layer": -0.356}, "r2SCAN": {"vacuum_step_hafnia_less_silica_eV": -1.718, "slab_gap_eV": 3.79, "highest_filled_state_shares": {"Si": 0.03, "O": 0.96, "Hf": 0.0, "Pm": 0.0, "Pb": 0.01}, "lowest_empty_state_shares": {"Si": 0.01, "O": 0.43, "Hf": 0.39, "Pm": 0.18, "Pb": 0.0}, "threshold_shift_V": -0.065, "largest_force_left_eV_per_angstrom": 0.407, "dopants": {"Pb": {"effective_coordination_number": 2.74, "oxygen_bond_angstrom": 2.296, "share_of_its_oxygens_on_Si": 0.8, "share_of_its_oxygens_on_Hf": 0.2}, "Pm": {"effective_coordination_number": 5.81, "oxygen_bond_angstrom": 2.393, "share_of_its_oxygens_on_Si": 0.42, "share_of_its_oxygens_on_Hf": 0.74}}, "Si_O_Si_bridges": 41, "oxygens_on_one_Si": 16, "O_O_bonds": 0}, "structure_from_the_learned_potentials": {"cell_angstrom": [10.5, 10.5, 29.0], "elements": "Si Si Si O O Si O Si O O O O O Si O Si O Si O O O Si O O Si O O O O O Si Si Si O Si Si O Si O O O O Si O Si O O O O O Si Si O O O Si Si O O O Si O O Si O O O O O O O O O O Hf O Hf Hf Hf O O Hf O O O O O O Hf Hf O Hf Hf O O Hf Hf O O Hf Hf Hf O O O Hf O Hf O Hf Hf O O O O O Hf O O Hf O O O O O O O O O O Hf O O O O O Hf O O Hf O O O Hf O Pm Pb Pm Pm O O O O O Pm Pm O O Pb O Pm O O", "tags": "0111111110000101010111011111001000110011111001111100000000010000100101112111222211211221122121221212212121112212111211221111212112112221212222211111111111111111111", "positions_angstrom": [[6.223, 4.49, 6.41], [6.194, 4.479, 9.485], [8.292, 2.483, 10.554], [4.686, 4.531, 10.004], [9.359, 8.017, 13.235], [0.716, 5.1, 11.198], [0.828, 4.877, 9.562], [9.407, 7.465, 11.687], [9.883, 5.925, 11.62], [4.187, 0.811, 5.759], [7.568, 8.087, 5.861], [6.368, 3.982, 7.938], [7.666, 4.291, 5.662], [5.467, 6.967, 12.794], [9.73, 7.758, 7.342], [6.859, 9.592, 14.107], [4.166, 2.169, 7.954], [7.47, 1.826, 13.279], [9.373, 4.705, 7.596], [8.216, 7.574, 15.975], [3.496, 3.681, 13.515], [3.064, 5.031, 16.955], [4.89, 8.663, 6.214], [1.636, 8.356, 13.221], [9.415, 8.164, 14.922], [6.96, 5.878, 9.621], [8.077, 7.665, 10.872], [6.408, 9.294, 10.247], [3.679, 10.112, 8.053], [10.27, 10.38, 7.07], [7.254, 10.296, 9.258], [9.988, 9.17, 8.084], [6.169, 7.696, 6.67], [6.127, 0.39, 8.235], [6.686, 7.466, 9.958], [2.505, 7.49, 12.171], [9.416, 6.224, 5.313], [9.2, 7.764, 5.807], [9.528, 3.107, 9.741], [0.829, 3.751, 12.036], [6.34, 8.225, 13.428], [0.024, 8.452, 11.025], [1.302, 9.204, 10.301], [8.571, 9.499, 8.761], [10.389, 3.931, 8.609], [5.517, 7.215, 11.186], [7.927, 0.997, 10.078], [6.999, 3.401, 10.424], [2.661, 8.36, 10.768], [6.905, 0.273, 12.963], [9.216, 4.729, 5.966], [3.746, 9.859, 6.433], [6.428, 7.874, 8.293], [5.076, 3.48, 5.804], [2.205, 9.547, 5.892], [0.645, 10.102, 5.736], [0.906, 2.618, 6.067], [0.977, 9.071, 8.704], [0.717, 1.18, 5.265], [1.973, 6.033, 11.725], [3.995, 2.358, 6.333], [5.842, 6.102, 6.372], [2.51, 2.918, 5.941], [4.596, 0.791, 8.716], [4.454, 1.032, 10.284], [0.59, 2.769, 7.687], [10.373, 3.712, 5.39], [1.362, 0.115, 11.063], [10.183, 8.895, 5.041], [5.789, 5.624, 13.558], [8.622, 2.195, 12.164], [3.863, 7.33, 13.084], [9.719, 4.609, 22.136], [5.44, 0.215, 18.026], [6.261, 4.436, 17.703], [2.914, 6.393, 17.833], [0.97, 0.474, 22.429], [6.219, 8.382, 23.526], [2.715, 3.136, 23.529], [6.219, 9.856, 22.137], [0.502, 1.528, 14.827], [9.671, 1.4, 19.289], [6.219, 1.884, 21.944], [0.768, 0.566, 20.218], [2.534, 10.424, 15.187], [4.467, 1.839, 23.902], [0.969, 1.844, 23.902], [9.976, 6.489, 18.236], [6.178, 1.397, 19.565], [9.719, 3.138, 23.529], [2.72, 9.859, 22.143], [0.876, 0.451, 16.478], [6.216, 3.135, 23.528], [8.353, 9.588, 14.746], [0.969, 7.092, 23.902], [9.722, 8.387, 23.53], [5.168, 3.861, 14.506], [2.719, 1.886, 21.943], [3.724, 8.977, 17.036], [4.469, 0.472, 22.428], [4.467, 5.721, 22.422], [9.098, 5.859, 16.577], [6.222, 7.133, 21.94], [6.519, 6.317, 18.027], [7.965, 1.84, 23.9], [8.703, 2.738, 16.361], [9.84, 4.239, 15.657], [3.594, 9.715, 18.872], [7.97, 7.089, 23.895], [0.968, 5.726, 22.426], [6.339, 7.132, 19.827], [0.965, 4.286, 23.955], [4.697, 2.22, 15.673], [7.088, 4.049, 15.934], [4.348, 0.683, 20.249], [4.468, 4.28, 23.95], [9.701, 5.013, 19.626], [1.024, 5.878, 20.285], [9.725, 1.888, 21.945], [2.72, 8.385, 23.529], [5.574, 3.172, 19.085], [7.685, 8.512, 19.331], [2.481, 3.796, 17.769], [7.993, 0.706, 20.284], [7.967, 4.282, 23.951], [7.974, 5.768, 20.345], [9.721, 9.859, 22.142], [0.027, 3.207, 19.678], [7.785, 1.614, 17.924], [6.218, 4.606, 22.137], [2.883, 6.792, 19.787], [2.566, 0.779, 17.746], [4.47, 7.087, 23.895], [2.718, 7.136, 21.942], [9.73, 7.138, 21.943], [1.976, 8.582, 19.376], [7.968, 5.721, 22.424], [2.349, 5.42, 15.555], [2.716, 4.608, 22.14], [7.969, 0.471, 22.429], [4.471, 9.529, 23.953], [7.968, 9.531, 23.954], [0.971, 9.534, 23.959], [4.218, 0.416, 16.157], [6.213, 2.784, 13.21], [1.286, 3.739, 14.279], [3.438, 3.174, 11.093], [0.347, 10.403, 13.114], [7.527, 9.624, 17.281], [9.898, 10.096, 18.034], [8.168, 1.761, 14.73], [4.638, 4.803, 16.518], [8.502, 4.31, 18.018], [10.367, 1.984, 17.367], [2.406, 2.5, 19.582], [2.265, 7.814, 15.522], [5.861, 9.977, 15.322], [10.408, 6.834, 15.3], [4.749, 9.882, 11.68], [0.142, 9.261, 15.439], [10.14, 8.534, 19.804], [4.539, 5.767, 20.3], [4.601, 8.217, 19.704]]}, "structure_after_r2SCAN": {"cell_angstrom": [10.5, 10.5, 29.0], "elements": "Si Si Si O O Si O Si O O O O O Si O Si O Si O O O Si O O Si O O O O O Si Si Si O Si Si O Si O O O O Si O Si O O O O O Si Si O O O Si Si O O O Si O O Si O O O O O O O O O O Hf O Hf Hf Hf O O Hf O O O O O O Hf Hf O Hf Hf O O Hf Hf O O Hf Hf Hf O O O Hf O Hf O Hf Hf O O O O O Hf O O Hf O O O O O O O O O O Hf O O O O O Hf O O Hf O O O Hf O Pm Pb Pm Pm O O O O O Pm Pm O O Pb O Pm O O", "tags": "0111111110000101010111011111001000110011111001111100000000010000100101112111222211211221122121221212212121112212111211221111212112112221212222211111111111111111111", "positions_angstrom": [[6.223, 4.49, 6.41], [6.201, 4.482, 9.482], [8.288, 2.482, 10.52], [4.693, 4.511, 10.005], [9.315, 8.105, 13.137], [0.702, 5.094, 11.16], [0.86, 4.853, 9.533], [9.406, 7.597, 11.594], [10.017, 6.129, 11.454], [4.187, 0.811, 5.759], [7.568, 8.087, 5.861], [6.368, 3.982, 7.938], [7.666, 4.291, 5.662], [5.45, 6.817, 12.66], [9.73, 7.758, 7.342], [6.828, 9.404, 13.946], [4.166, 2.169, 7.954], [7.344, 1.604, 13.073], [9.373, 4.705, 7.596], [8.075, 7.473, 15.863], [3.32, 3.272, 13.269], [2.95, 4.798, 16.567], [4.89, 8.663, 6.214], [1.588, 8.069, 13.135], [9.286, 8.048, 14.83], [6.968, 5.878, 9.598], [8.069, 7.698, 10.793], [6.372, 9.295, 10.218], [3.679, 10.112, 8.053], [10.27, 10.38, 7.07], [7.247, 10.286, 9.248], [9.988, 9.17, 8.084], [6.169, 7.696, 6.67], [6.127, 0.39, 8.235], [6.669, 7.467, 9.919], [2.534, 7.287, 12.087], [9.416, 6.224, 5.313], [9.2, 7.764, 5.807], [9.54, 3.089, 9.722], [0.535, 3.77, 12.008], [6.422, 7.956, 13.358], [-0.046, 8.718, 11.025], [1.352, 9.189, 10.285], [8.571, 9.499, 8.761], [10.389, 3.931, 8.609], [5.467, 7.198, 11.082], [7.909, 1.016, 10.015], [7.027, 3.432, 10.411], [2.566, 8.145, 10.685], [6.936, 0.009, 12.737], [9.216, 4.729, 5.966], [3.746, 9.859, 6.433], [6.428, 7.874, 8.293], [5.076, 3.48, 5.804], [2.205, 9.547, 5.892], [0.645, 10.102, 5.736], [0.906, 2.618, 6.067], [0.977, 9.071, 8.704], [0.717, 1.18, 5.265], [2.094, 5.788, 11.69], [3.995, 2.358, 6.333], [5.842, 6.102, 6.372], [2.51, 2.918, 5.941], [4.596, 0.791, 8.716], [4.457, 1.056, 10.278], [0.59, 2.769, 7.687], [10.373, 3.712, 5.39], [1.657, 0.025, 11.106], [10.183, 8.895, 5.041], [5.676, 5.366, 13.261], [8.557, 2.142, 12.117], [3.882, 7.235, 13.01], [9.508, 4.357, 21.706], [5.231, -0.076, 17.667], [6.09, 3.99, 17.235], [2.744, 6.2, 17.379], [0.759, 0.222, 21.999], [6.008, 8.13, 23.096], [2.504, 2.883, 23.098], [6.008, 9.604, 21.706], [0.062, 1.368, 14.778], [9.535, 1.188, 19.124], [6.007, 1.631, 21.513], [0.688, 0.365, 19.841], [2.35, 10.624, 14.735], [4.256, 1.587, 23.471], [0.758, 1.592, 23.471], [9.691, 6.258, 17.928], [5.952, 1.159, 19.187], [9.508, 2.885, 23.098], [2.509, 9.607, 21.712], [0.722, 0.255, 16.344], [6.005, 2.882, 23.098], [8.254, 9.498, 14.737], [0.758, 6.84, 23.472], [9.511, 8.134, 23.1], [5.014, 3.603, 14.119], [2.508, 1.634, 21.512], [3.299, 8.888, 16.582], [4.258, 0.22, 21.998], [4.255, 5.468, 21.991], [8.769, 5.584, 16.247], [6.011, 6.88, 21.509], [6.389, 5.842, 17.655], [7.754, 1.587, 23.469], [8.75, 2.487, 16.067], [9.846, 4.05, 15.464], [3.343, 9.477, 18.495], [7.759, 6.837, 23.465], [0.757, 5.473, 21.995], [6.13, 6.801, 19.372], [0.754, 4.034, 23.524], [4.811, 2.108, 15.582], [7.183, 3.967, 15.577], [4.106, 0.445, 19.848], [4.256, 4.028, 23.519], [9.515, 4.732, 19.263], [0.827, 5.669, 19.867], [9.514, 1.636, 21.514], [2.508, 8.132, 23.098], [5.313, 2.908, 18.738], [7.456, 8.199, 18.882], [2.434, 3.587, 17.442], [7.768, 0.431, 19.889], [7.756, 4.029, 23.52], [7.776, 5.515, 19.949], [9.51, 9.606, 21.711], [-0.027, 2.991, 19.444], [7.563, 1.456, 17.566], [6.007, 4.354, 21.706], [2.66, 6.56, 19.361], [2.449, 0.671, 17.452], [4.259, 6.835, 23.464], [2.506, 6.884, 21.511], [9.518, 6.886, 21.512], [1.707, 8.333, 18.936], [7.756, 5.469, 21.993], [2.166, 5.13, 15.181], [2.505, 4.356, 21.709], [7.758, 0.218, 21.998], [4.26, 9.277, 23.523], [7.756, 9.278, 23.524], [0.76, 9.282, 23.528], [4.068, 0.304, 15.809], [5.986, 2.416, 12.872], [1.116, 3.424, 14.08], [3.261, 3.131, 10.764], [0.594, 10.166, 13.122], [7.36, 9.549, 17.023], [9.663, 9.884, 17.779], [7.845, 1.576, 14.579], [4.514, 4.636, 16.081], [8.396, 3.962, 17.731], [10.3, 1.764, 17.275], [2.226, 2.246, 19.214], [1.951, 7.429, 15.354], [5.696, 9.821, 15.027], [10.17, 6.633, 15.064], [4.692, 9.865, 11.639], [0.12, 9.03, 15.325], [9.843, 8.126, 19.306], [4.303, 5.523, 19.884], [4.388, 7.94, 19.192]]}, "notes_on_the_results": {"known_limit": "Where our DFT code holds a lanthanide's 4f shell in the core, it uses pslibrary's PAW files with an added f projector. That projector was set by agreement with VASP, so a repeat in VASP isn't wholly independent. "}, "run_times": ["melt and quench of 2 cells with the learned potential PET-MAD, 64 runs (163 atoms): 2,333 to 4,987 s each on 4 vCPUs (AMD EPYC, Intel Xeon).", "r²SCAN relaxation in our DFT code, 128 runs (163 atoms): 156 to 1,598 s each on 16 vCPUs (AMD EPYC, Intel Xeon).", "HSE06 single point in our DFT code, 4 runs (163 atoms): 1,265 to 1,348 s each on 16 vCPUs (AMD EPYC, Intel Xeon)."]}